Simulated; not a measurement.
{"formula": "Ba3GeO", "space_group": "Pnma", "property": "core-level shift in X-ray photoemission", "of": {"line": "O 1s", "reference": "IrO₂, in space group 136"}, "method": {"name": "r²SCAN without spin–orbit coupling, with a core electron taken out of one atom in a supercell of 40 atoms, and the valence electrons relaxed (ΔSCF). Our own script subtracts the reference crystal's result", "program": "VASP 6.6.1, with our DFT code and pydefect 0.10.1 for a charged supercell's images", "known_error": "In our tests on 16 lines of oxides with a gap, 11 shifts were 0.4 to 1.5 eV above the measured ones, by 1.1 on average, and the others, which were Ti's and those of the narrow-gap Bi₂O₂Se, were up to 0.8 below them."}, "notes": ["The hole leaves the supercell charged. The screening part includes a correction of +0.14 eV for its periodic images, with the electrons' permittivity of 14.0 to 14.2 that our DFT code gives in r²SCAN.", "Counted from the valence band's top, as the known error's measurements of such crystals are too, a shift tells as much of that top as of the atom's charge. Counted from the Fermi level, as most spectra are, the line would lie higher by up to that top's real distance from the conduction band. The top is r²SCAN's, whose error differs between kinds of state, so a small shift between two crystals with unlike tops may be the functional's.", "A positive shift is a higher binding energy than the reference's. The initial-state part is from the level's depth in the ground state, and the screening part is positive where the hole is screened less well than in the reference. Satellites, vibrations and surfaces are left out.", "The level's depth is from the crystal's own cell, and the screening part from two runs of the supercell with the same settings, with the hole and without. There the hole's atom is a species of its own, and the others may have softer PAW files.", "The reference was calculated at its measured structure."], "caution": "The crystal's structure or ground state is in some doubt; see the notes after the results.", "structure": {"cell": {"a": 7.58, "b": 10.705, "c": 7.511}, "sites": [["Ba", "4c", 0.0148, 0.25, 0.073], ["Ba", "8d", 0.217, 0.0379, 0.7162], ["Ge", "4c", 0.4706, 0.25, 0.9902], ["O", "4a", 0, 0, 0]], "relaxed_in": "r²SCAN+rVV10", "starting_structure": "a calculated one from the Materials Project"}, "values": {"binding_energy_from_the_valence_band_top_eV": 529.25, "binding_energy_shift_eV": -0.75, "initial_state_part_eV": -1.44, "screening_part_eV": 0.7, "counted_from": "the valence band's top", "reference_counted_from": "the Fermi level"}, "ground_state": {"method": "r²SCAN+rVV10", "program": "our DFT code", "energy_above_hull_meV_per_atom": 0, "magnetic_order": "none"}, "notes_on_the_results": {"notes": ["The remaining notes are on the crystal's structure and ground state.", "In r²SCAN+rVV10, a gap as narrow as this crystal's is often half the real one, or less."]}, "run_times": {"this_property": ["Our DFT code, r²SCAN DFPT permittivity and Born charges with their ground state (20 atoms, 72 k-points, 486-point k-mesh for the density and further k-points of its own for the field's response): 10 s on one H100 GPU.", "pydefect, image-charge correction: 2 s on 4 vCPUs (AMD EPYC).", "Its runs, timed or not, include those on its reference."]}}